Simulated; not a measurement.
{"material": "P6/mmm VB₂(10-11) on Pm-3m Ni₃Si(110)", "family": "joints between two conductors", "design": {"substrate": "Ni3Si", "film": "VB2", "fit": 1}, "method": "One abrupt interface between two stoichiometric slabs in vacuum, at 0 K, with the film strained to the substrate. Indices are on the axes of each space group's standard setting. Each crystal was relaxed beforehand in r²SCAN+rVV10 in VASP. The learned potential PET-MAD ranked its faces and endings, and with D3 chose the arrangement, and but for magnetic metals and some other magnets set the film's thinning and inner displacements and each slab's far face, which DFT holds as they are. r²SCAN+rVV10 in our DFT code (PAW, 480 eV, dipole correction) relaxed up to 6 Å on each side of the interface, and the same atoms of each slab alone, for up to three pairs of endings. The values are those of the pair with the highest work of separation less the cost of its two cuts, which is the potential's less what the bare slabs gain in DFT.", "check_against_measurements": {"summary": "The works were compared with published values for 30 pairs. The 6 pairs of solid elements, whose values rest on estimated surface energies, were 0.27 J/m² off (root mean square), but the 24 of a metal on a carbide, nitride or boride, mostly measured as liquid drops and then raised by 28% (the median by which the solid metals' calculated surface energies exceed their liquids' measured surface tensions), were 1.3 J/m² too high on average, and their differences hardly beat predicting none (1.15 against 1.26 J/m²). The work functions of 41 faces, nearly all of elements, were 0.31 eV off, and 0.11 eV too low on average. Works between other compounds, and the distance, are unchecked. About a fifth of the library was added after this comparison: most of its magnets, ordered alloys and semimetals, every crystal of over 24 atoms, and those with Pr, Nd or a noble gas.", "properties": {"work of separation": {"bar": "missed, with an error in a change of 1.18 J/m², against a bar of 0.45 and 1.44 for predicting no change", "least_change_taken_as_resolved": "1.45 J/m²"}, "contact potential": {"bar": "missed, with an error in a change of 0.41 eV, against a bar of 0.30 and 0.82 for predicting no change", "least_change_taken_as_resolved": "0.45 eV"}}}, "warnings": ["Nothing tests how far the two crystals would react in time, or whether this interface could be grown. Other faces, endings or oxygen contents can give very different values."], "caution": "Some of these results are doubtful; see the notes after them.", "substrate": {"formula": "Ni3Si", "space_group": "Pm-3m", "lattice_lengths_A": [3.458, 3.458, 3.458], "face": "(110)", "cells_in_the_ending": 1, "outer_planes_before_relaxing": "Ni₂, NiSi at 1.2 Å, Ni₂ at 2.4 Å", "on_the_relaxed_bare_face": "each element's outermost atom lies at a depth of 0.0 Å for Ni and 1.1 Å for Si", "bare_work_function_eV": 4.46}, "film": {"formula": "VB2", "space_group": "P6/mmm", "lattice_lengths_A": [2.986, 2.986, 3.008], "face": "(10-11)", "cells_in_the_ending": 1, "outer_planes_before_relaxing": "B, V at 0.3 Å, B at 0.7 Å, B at 2.0 Å", "on_the_relaxed_bare_face": "each element's outermost atom lies at a depth of 0.0 Å for B and 0.4 Å for V", "note": "The lattice lengths are the unstrained crystal's, and the bare levels the strained film's.", "bare_work_function_eV": 4.72}, "fit": "7 cells of VB₂(10-11) on 5 of Ni₃Si(110), with [01-1-1] along [1-11], in 84.5 Å² and 226 atoms; the film is strained by +2.4% and −0.4% in the plane and −0.1% along its normal", "values": {"work_of_separation_J_per_m2": 4.0, "shortest_distance_across_A": 1.89, "contact_potential_eV": 0.27}, "standard_errors": {}, "definitions": {"work_of_separation_J_per_m2": "The energy to part the interface into two relaxed slabs, with the film still strained.", "shortest_distance_across_A": "The shortest distance between an atom of the substrate and one of the film.", "contact_potential_eV": "The film's work function less the substrate's, on the bare faces that join."}, "search": ["the learned potential PET-MAD, with D3's dispersion, relaxed 32 placings of 3 pairs of endings, and has a work of separation of 4.30 J/m² for this one", "Ni₃Si ends, before relaxing and in one cell of its face, in Ni₂, NiSi at 1.2 Å, Ni₂ at 2.4 Å", "VB₂ ends, before relaxing and in one cell of its face, in B, V at 0.3 Å, B at 0.7 Å, B at 2.0 Å"], "other_endings": ["in the same DFT with Ni₃Si ending in Ni, NiSi at 1.2 Å, Ni₂ at 2.4 Å (the cut goes through a plane of Ni₂, and leaves it partly filled, with Ni), which ranks 0.46 J/m² behind: contact potential +0.69 eV and work of separation 3.80 J/m², with a bare work function of 4.03 eV for Ni₃Si and B–Ni nearest across (its joined cell's furthest atom, of Ni, moved 1.79 Å; less sure, for a rearranged joined cell and a rearranged bare slab)", "in the same DFT with Ni₃Si ending in NiSi, Ni₂ at 1.2 Å, NiSi at 2.4 Å, which ranks 0.96 J/m² behind: contact potential +0.04 eV and work of separation 3.04 J/m², with a bare work function of 4.69 eV for Ni₃Si and B–Ni nearest across (its joined cell's furthest atom, of Ni, moved 0.66 Å)"], "bonding": "shortest distance across 1.89 Å (B–Ni, the film's atom first); contacts within 1.17 times their covalent radii and 0.7 Å of both atoms' shortest: B–Ni 24.8 per nm² at 1.89–2.35 Å, V–Ni 10.6 per nm² at 2.32–2.76 Å", "structure": {"cell_A": [[3.458, 4.89, 0.0], [-10.374, 9.78, 0.0], [0.0, 0.0, 35.84]], "symbols": "Ni Si Ni Ni Ni Si Ni Ni Ni Si Ni Ni Ni Si Ni Ni Ni Si Ni Ni Ni Si Ni Ni Ni Si Ni Ni Ni Si Ni Ni Ni Si Ni Ni Ni Si Ni Ni Ni Si Ni Ni Ni Si Ni Ni Ni Si Ni Ni Ni Si Ni Ni Ni Si Ni Ni Ni Si Ni Ni Ni Si Ni Ni Ni Si Ni Ni Ni Si Ni Ni Ni Si Ni Ni Ni Si Ni Ni Ni Si Ni Ni Ni Si Ni Ni Ni Si Ni Ni Ni Si Ni Ni B V B B V B B V B B V B B V B B V B B V B B V B B V B B V B B V B B V B B V B B V B B V B B V B B V B B V B B V B B V B B V B B V B B V B B V B B V B B V B B V B B V B B V B B V B B V B B V B B V B B V B B V B B V B B V B B V B B V B B V B B V B B V B", "substrate_atoms": 100, "positions_from_the_learned_potential_A": [[-6.92, 9.78, 6.52], [-6.92, 12.23, 6.62], [-8.65, 8.55, 7.63], [-5.19, 11.01, 7.63], [-6.92, 12.23, 8.93], [-6.91, 9.78, 8.88], [-5.19, 11.0, 10.11], [-8.65, 8.56, 10.11], [-6.92, 9.78, 11.33], [-6.92, 12.23, 11.33], [-8.64, 8.54, 12.55], [-5.21, 10.98, 12.62], [-6.91, 12.23, 13.83], [-6.91, 9.8, 13.77], [-5.34, 11.06, 15.34], [-8.54, 8.59, 14.99], [-6.67, 10.41, 17.63], [-7.22, 12.22, 16.24], [-5.41, 13.01, 17.29], [-4.08, 11.01, 17.79], [-3.46, 4.89, 6.52], [-3.46, 7.34, 6.62], [-1.73, 8.55, 7.63], [-1.73, 6.12, 7.63], [-3.46, 7.34, 8.93], [-3.46, 4.89, 8.88], [-1.73, 6.11, 10.11], [-1.73, 8.56, 10.11], [-3.46, 4.89, 11.33], [-3.46, 7.34, 11.33], [-1.72, 8.57, 12.54], [-1.75, 6.12, 12.53], [-3.45, 7.4, 13.76], [-3.45, 4.91, 13.76], [-1.74, 6.11, 14.94], [-1.61, 8.54, 14.98], [-3.43, 4.94, 16.24], [-3.36, 7.31, 16.15], [-1.71, 8.51, 17.48], [-1.51, 6.11, 17.4], [-3.46, 9.78, 6.52], [-6.92, 7.34, 6.62], [-5.19, 8.55, 7.63], [-5.19, 6.12, 7.63], [-6.92, 7.34, 8.93], [-3.46, 9.78, 8.88], [-5.19, 6.11, 10.11], [-5.19, 8.56, 10.11], [-3.46, 9.78, 11.33], [-6.92, 7.34, 11.33], [-5.2, 8.55, 12.53], [-5.17, 6.12, 12.55], [-6.93, 7.28, 13.78], [-3.44, 9.8, 13.73], [-5.13, 6.15, 14.98], [-5.26, 8.63, 14.95], [-3.36, 9.7, 16.02], [-6.83, 7.44, 16.13], [-5.01, 8.53, 17.32], [-5.07, 6.17, 17.42], [-0.0, 0.0, 6.52], [0.0, 2.45, 6.62], [1.73, 3.66, 7.63], [-8.65, 11.01, 7.63], [-0.0, 2.45, 8.93], [-10.37, 9.78, 8.88], [-8.65, 11.0, 10.11], [1.73, 3.67, 10.11], [0.0, 0.0, 11.33], [-0.0, 2.45, 11.33], [1.74, 3.66, 12.54], [-8.63, 11.0, 12.53], [-0.02, 2.44, 13.73], [-6.92, 14.65, 13.73], [-8.66, 10.95, 14.94], [1.64, 3.63, 14.97], [-6.95, 14.54, 16.08], [-0.1, 2.55, 16.16], [1.51, 3.78, 17.49], [-8.98, 11.09, 17.28], [-0.0, 4.89, 6.52], [0.0, 7.34, 6.62], [-1.73, 3.66, 7.63], [1.73, 6.12, 7.63], [-0.0, 7.34, 8.93], [0.0, 4.89, 8.88], [1.73, 6.11, 10.11], [-1.73, 3.67, 10.11], [-0.0, 4.89, 11.33], [-0.0, 7.34, 11.33], [-1.74, 3.68, 12.55], [1.73, 6.11, 12.5], [0.01, 7.31, 13.72], [-0.02, 4.88, 13.73], [1.73, 6.07, 14.89], [-1.78, 3.64, 15.0], [-0.03, 4.91, 16.1], [0.04, 7.32, 16.17], [-1.92, 3.65, 17.58], [1.84, 6.18, 17.25], [2.52, 4.23, 29.32], [-1.52, 1.6, 28.91], [0.88, 4.49, 28.92], [0.62, 5.52, 27.42], [2.53, 4.22, 27.04], [-1.49, 1.52, 26.76], [1.19, 3.3, 25.45], [0.63, 5.48, 25.13], [2.54, 4.18, 24.8], [2.26, 5.27, 23.49], [1.2, 3.28, 23.17], [0.64, 5.46, 22.84], [-7.54, 12.84, 21.55], [2.26, 5.24, 21.21], [1.21, 3.24, 20.86], [0.94, 4.31, 19.47], [-7.47, 12.76, 19.36], [2.33, 5.18, 18.88], [-0.45, 3.53, 29.32], [-1.02, 5.79, 28.91], [-2.08, 3.79, 28.92], [-2.35, 4.82, 27.42], [-0.44, 3.52, 27.04], [-1.0, 5.71, 26.76], [-1.77, 2.6, 25.45], [-2.33, 4.78, 25.13], [-0.42, 3.48, 24.8], [-0.71, 4.57, 23.49], [-1.76, 2.57, 23.17], [-2.32, 4.75, 22.84], [-0.13, 2.35, 21.51], [-0.71, 4.55, 21.2], [-1.75, 2.54, 20.86], [-2.03, 3.65, 19.56], [-0.11, 2.31, 19.29], [-0.68, 4.61, 18.85], [0.05, 7.72, 29.32], [-3.99, 5.1, 28.91], [-1.59, 7.98, 28.92], [-1.85, 9.01, 27.42], [0.06, 7.71, 27.04], [-3.96, 5.01, 26.76], [-1.28, 6.79, 25.45], [-1.84, 8.98, 25.13], [0.07, 7.67, 24.8], [-3.67, 3.88, 23.49], [-1.27, 6.76, 23.17], [-1.82, 8.94, 22.86], [0.35, 6.54, 21.51], [-3.67, 3.84, 21.22], [-1.28, 6.73, 20.85], [-1.56, 7.8, 19.45], [0.37, 6.53, 19.31], [-3.67, 3.89, 18.9], [-2.92, 7.02, 29.32], [-3.49, 9.29, 28.91], [-4.55, 7.28, 28.92], [-4.82, 8.31, 27.42], [-2.91, 7.01, 27.04], [-3.47, 9.2, 26.76], [-4.24, 6.1, 25.45], [-4.8, 8.28, 25.13], [-2.89, 6.98, 24.8], [-3.18, 8.07, 23.49], [-4.23, 6.06, 23.19], [-4.79, 8.24, 22.88], [-2.61, 5.85, 21.55], [-3.16, 8.04, 21.25], [-4.24, 6.05, 20.91], [-4.51, 7.09, 19.45], [-2.68, 5.8, 19.38], [-3.22, 8.08, 18.9], [-5.88, 6.32, 29.32], [-6.46, 8.59, 28.91], [-4.06, 11.47, 28.92], [-7.78, 7.61, 27.42], [-5.87, 6.31, 27.04], [-6.43, 8.5, 26.76], [-3.75, 10.29, 25.45], [-7.77, 7.58, 25.13], [-5.86, 6.28, 24.8], [-6.14, 7.37, 23.49], [-3.74, 10.26, 23.22], [-7.76, 7.56, 22.88], [-2.1, 10.04, 21.6], [-6.12, 7.35, 21.27], [-3.73, 10.24, 20.99], [-4.0, 11.34, 19.71], [-2.16, 9.99, 19.47], [-6.14, 7.32, 18.89], [-5.39, 10.51, 29.32], [-5.96, 12.78, 28.91], [-7.02, 10.77, 28.92], [-7.29, 11.8, 27.42], [-5.38, 10.5, 27.04], [-5.94, 12.7, 26.76], [-6.71, 9.59, 25.45], [-7.27, 11.77, 25.13], [-5.36, 10.47, 24.8], [-5.65, 11.56, 23.49], [-6.7, 9.56, 23.21], [-7.27, 11.76, 22.86], [-5.07, 9.34, 21.62], [-5.63, 11.55, 21.27], [-6.67, 9.54, 20.98], [-6.91, 10.6, 19.64], [-5.06, 9.31, 19.51], [-5.6, 11.56, 18.95], [-8.35, 9.81, 29.32], [1.45, 2.3, 28.91], [-9.99, 10.08, 28.92], [0.12, 1.32, 27.42], [-8.34, 9.81, 27.04], [1.47, 2.22, 26.76], [-6.22, 13.78, 25.45], [0.14, 1.29, 25.13], [-8.33, 9.77, 24.8], [-8.61, 10.86, 23.49], [-6.21, 13.76, 23.19], [0.14, 1.27, 22.84], [-8.04, 8.65, 21.59], [-8.59, 10.84, 21.26], [-6.19, 13.73, 20.91], [-9.89, 9.88, 19.49], [-7.97, 8.61, 19.44], [-8.5, 10.78, 19.07]], "relaxed_positions_A": [[-6.92, 9.78, 6.52], [-6.92, 12.23, 6.62], [-8.65, 8.55, 7.63], [-5.19, 11.01, 7.63], [-6.92, 12.23, 8.93], [-6.91, 9.78, 8.88], [-5.19, 11.0, 10.11], [-8.65, 8.56, 10.11], [-6.92, 9.78, 11.33], [-6.92, 12.23, 11.33], [-8.64, 8.54, 12.54], [-5.2, 10.96, 12.63], [-6.91, 12.21, 13.81], [-6.92, 9.78, 13.77], [-5.33, 11.03, 15.34], [-8.58, 8.56, 14.97], [-6.65, 10.47, 17.66], [-7.19, 12.23, 16.2], [-5.43, 13.09, 17.32], [-4.09, 11.05, 17.8], [-3.46, 4.89, 6.52], [-3.46, 7.34, 6.62], [-1.73, 8.55, 7.63], [-1.73, 6.12, 7.63], [-3.46, 7.34, 8.93], [-3.46, 4.89, 8.88], [-1.73, 6.11, 10.11], [-1.73, 8.56, 10.11], [-3.46, 4.89, 11.33], [-3.46, 7.34, 11.33], [-1.73, 8.57, 12.56], [-1.74, 6.12, 12.53], [-3.44, 7.37, 13.78], [-3.46, 4.91, 13.79], [-1.74, 6.1, 14.97], [-1.63, 8.53, 15.01], [-3.42, 4.94, 16.29], [-3.38, 7.32, 16.18], [-1.71, 8.53, 17.5], [-1.5, 6.11, 17.42], [-3.46, 9.78, 6.52], [-6.92, 7.34, 6.62], [-5.19, 8.55, 7.63], [-5.19, 6.12, 7.63], [-6.92, 7.34, 8.93], [-3.46, 9.78, 8.88], [-5.19, 6.11, 10.11], [-5.19, 8.56, 10.11], [-3.46, 9.78, 11.33], [-6.92, 7.34, 11.33], [-5.19, 8.54, 12.52], [-5.18, 6.11, 12.56], [-6.94, 7.28, 13.78], [-3.45, 9.79, 13.77], [-5.15, 6.14, 15.0], [-5.25, 8.62, 14.92], [-3.4, 9.67, 16.09], [-6.89, 7.46, 16.11], [-5.2, 8.56, 17.28], [-5.09, 6.2, 17.42], [-0.0, 0.0, 6.52], [0.0, 2.45, 6.62], [1.73, 3.66, 7.63], [-8.65, 11.01, 7.63], [-0.0, 2.45, 8.93], [-10.37, 9.78, 8.88], [-8.65, 11.0, 10.11], [1.73, 3.67, 10.11], [0.0, 0.0, 11.33], [0.0, 2.45, 11.33], [1.73, 3.66, 12.54], [-8.64, 11.0, 12.53], [-0.03, 2.43, 13.74], [-6.94, 14.64, 13.73], [-8.66, 10.94, 14.94], [1.64, 3.62, 14.97], [-6.97, 14.55, 16.07], [-0.1, 2.53, 16.17], [1.58, 3.76, 17.5], [-8.95, 11.08, 17.27], [-0.0, 4.89, 6.52], [0.0, 7.34, 6.62], [-1.73, 3.66, 7.63], [1.73, 6.12, 7.63], [-0.0, 7.34, 8.93], [0.0, 4.89, 8.88], [1.73, 6.11, 10.11], [-1.73, 3.67, 10.11], [0.0, 4.89, 11.33], [0.0, 7.34, 11.33], [-1.74, 3.68, 12.56], [1.72, 6.11, 12.51], [0.0, 7.31, 13.73], [-0.02, 4.88, 13.74], [1.71, 6.07, 14.91], [-1.78, 3.65, 15.02], [-0.02, 4.88, 16.14], [0.04, 7.33, 16.19], [-1.86, 3.66, 17.58], [1.83, 6.16, 17.28], [2.55, 4.23, 29.39], [-1.48, 1.6, 28.98], [0.91, 4.49, 28.98], [0.65, 5.52, 27.48], [2.56, 4.22, 27.11], [-1.46, 1.52, 26.82], [1.22, 3.3, 25.51], [0.66, 5.48, 25.19], [2.57, 4.18, 24.87], [2.29, 5.27, 23.56], [1.22, 3.28, 23.24], [0.67, 5.46, 22.9], [-7.52, 12.86, 21.61], [2.28, 5.26, 21.25], [1.24, 3.26, 20.91], [0.96, 4.31, 19.5], [-7.46, 12.78, 19.43], [2.34, 5.18, 18.92], [-0.42, 3.53, 29.39], [-0.99, 5.8, 28.98], [-2.05, 3.79, 28.98], [-2.31, 4.82, 27.48], [-0.41, 3.52, 27.11], [-0.97, 5.71, 26.82], [-1.74, 2.6, 25.51], [-2.3, 4.79, 25.19], [-0.39, 3.49, 24.87], [-0.68, 4.58, 23.56], [-1.73, 2.58, 23.23], [-2.29, 4.76, 22.9], [-0.11, 2.36, 21.57], [-0.69, 4.57, 21.25], [-1.72, 2.56, 20.91], [-2.01, 3.66, 19.58], [-0.09, 2.31, 19.34], [-0.66, 4.63, 18.9], [0.08, 7.72, 29.39], [-3.95, 5.1, 28.98], [-1.56, 7.98, 28.98], [-1.82, 9.01, 27.48], [0.09, 7.71, 27.11], [-3.93, 5.01, 26.82], [-1.25, 6.8, 25.51], [-1.81, 8.98, 25.19], [0.1, 7.68, 24.87], [-3.64, 3.88, 23.56], [-1.23, 6.77, 23.24], [-1.8, 8.95, 22.92], [0.38, 6.55, 21.57], [-3.64, 3.86, 21.27], [-1.24, 6.75, 20.91], [-1.51, 7.83, 19.5], [0.41, 6.54, 19.37], [-3.63, 3.9, 18.93], [-2.89, 7.02, 29.39], [-3.46, 9.29, 28.98], [-4.52, 7.28, 28.98], [-4.78, 8.31, 27.48], [-2.88, 7.01, 27.11], [-3.44, 9.2, 26.82], [-4.21, 6.1, 25.51], [-4.77, 8.28, 25.19], [-2.86, 6.98, 24.87], [-3.15, 8.07, 23.56], [-4.19, 6.07, 23.25], [-4.76, 8.26, 22.94], [-2.58, 5.87, 21.6], [-3.12, 8.05, 21.31], [-4.21, 6.07, 20.95], [-4.47, 7.11, 19.47], [-2.63, 5.82, 19.43], [-3.16, 8.1, 18.98], [-5.85, 6.32, 29.39], [-6.42, 8.59, 28.98], [-4.03, 11.47, 28.98], [-7.75, 7.61, 27.48], [-5.84, 6.31, 27.11], [-6.4, 8.51, 26.82], [-3.72, 10.29, 25.51], [-7.73, 7.58, 25.19], [-5.83, 6.28, 24.87], [-6.11, 7.37, 23.56], [-3.7, 10.26, 23.28], [-7.72, 7.57, 22.93], [-2.08, 10.06, 21.65], [-6.09, 7.37, 21.3], [-3.7, 10.25, 21.03], [-3.98, 11.35, 19.73], [-2.12, 10.0, 19.5], [-6.11, 7.33, 18.91], [-5.36, 10.52, 29.39], [-5.93, 12.78, 28.98], [-6.99, 10.78, 28.98], [-7.25, 11.81, 27.48], [-5.35, 10.51, 27.11], [-5.91, 12.7, 26.82], [-6.68, 9.59, 25.51], [-7.24, 11.77, 25.19], [-5.33, 10.47, 24.87], [-5.62, 11.56, 23.56], [-6.67, 9.57, 23.27], [-7.24, 11.76, 22.92], [-5.03, 9.35, 21.66], [-5.6, 11.56, 21.31], [-6.64, 9.56, 21.01], [-6.89, 10.63, 19.67], [-5.02, 9.3, 19.53], [-5.58, 11.61, 18.99], [-8.32, 9.82, 29.39], [1.48, 2.3, 28.98], [-9.95, 10.08, 28.98], [0.16, 1.33, 27.48], [-8.31, 9.81, 27.11], [1.5, 2.22, 26.82], [-6.19, 13.78, 25.51], [0.17, 1.29, 25.19], [-8.3, 9.77, 24.87], [-8.58, 10.86, 23.56], [-6.18, 13.76, 23.26], [0.17, 1.28, 22.9], [-8.01, 8.67, 21.64], [-8.56, 10.87, 21.3], [-6.16, 13.75, 20.95], [-9.88, 9.9, 19.54], [-7.94, 8.64, 19.49], [-8.49, 10.8, 19.08]], "largest_force_eV_per_A": 0.019}, "notes_on_the_results": {"warnings": ["The joined cell has rearranged, moving an atom of Ni in Ni₃Si by 1.6 Å, and another search could end elsewhere."]}, "run_times": ["structure search with the learned potential PET-MAD and D3 (226 atoms): 878 s on 16 vCPUs (AMD EPYC).", "r²SCAN+rVV10 relaxation of a slab in our DFT code, 7 runs (100 to 226 atoms): 101 to 1,064 s each on 16 vCPUs (AMD EPYC, Intel Xeon).", "r²SCAN+rVV10 single point of a slab in our DFT code, 7 runs (100 to 226 atoms): 75 to 563 s each on 16 vCPUs (AMD EPYC, Intel Xeon)."]}